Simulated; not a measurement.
{"formula": "Cs4IrO4", "space_group": "C2/m", "property": "lattice thermal conductivity", "of": {"temperature_K": 300}, "method": {"name": "the phonons' Boltzmann equation with three-phonon, four-phonon and isotope scattering but none by spins, and wave-like tunnelling between branches, on forces from r²SCAN", "program": "Our DFT code, phono3py 4.13 and FourPhonon 1.3, with our own scripts for the force constants", "known_error": "In our test of r²SCAN near 300 K on 7 crystals with such strongly damped phonons, it was typically a factor of 1.4 from the measured value, and mostly too low. None of those was a metal or a magnet, or held hydrogen."}, "notes": ["The crystal is taken as perfectly ordered, and any mixing of its elements on one kind of site, as in a solid solution, would usually lower the conductivity, and greatly if their masses differ widely.", "The conductivity is a mean over directions, for the perfect lattice as it is at 0 K, whether or not that survives to this temperature.", "The force constants were fitted to the forces in 78 randomly displaced supercells, with Born charges found by perturbation theory in our DFT code with PBEsol+U, on the crystal as relaxed in that, with a U of 2.5 eV on Ir.", "The forces are those of the antiferromagnetic state that was calculated, at 0 K. Heat that the spins carry is left out, and so is their scattering of phonons. That scattering would lower the lattice's part, above all where the spins are disordered. In our test at 300 K, MnF₂, MnO and MnTe, and NiO and Fe₂O₃ with a U, came out at 0.7 to 1.4 times their measured conductivities, but Cr₂O₃ at 3.4 times.", "The strongest bonds set the cubic forces' share, which says little of a loosely held atom.", "The carriers' medians are weighted by the heat that each mode carries, and that of the free path needn't be the product of the other two. These medians follow whichever modes still carry the heat, so more scattering can raise them.", "Branches are counted from the lowest at each wavevector.", "The phonons' mesh has 1,134 wavevectors, and a listed mode's share of the heat is that of all its equivalent wavevectors together. The modes nearest Γ also stand for the longer waves that the mesh misses, so their shares, and those of the lowest frequencies, depend on the mesh.", "Tunnelling between branches is in the conductivity, and is left out of the shares of the heat and of the medians.", "An element's sites are numbered in the order in which the structure lists them.", "The heat capacity and the diffusivity too are the vibrations' alone.", "Wavevectors q are in the reciprocal axes of the conventional cell.", "The values leave out spin–orbit coupling.", "The remaining notes are on the crystal's structure and ground state.", "The magnetic orders were compared without spin–orbit coupling, which is strong on Ir, and can change which is lowest.", "r²SCAN can choose the wrong magnetic order, or give one to a crystal that really has none."], "caution": "Some of these results are doubtful; see the notes after them.", "values": {"conductivity_W_per_m_K": 0.96, "conductivity_by_axis_W_per_m_K": {"a": 0.77, "b": 1.2, "c": 0.79}, "principal_conductivities_W_per_m_K": [0.63, 1.1, 1.2], "isotopically_pure_conductivity_W_per_m_K": 0.97, "conductivity_in_100_nm_grains_W_per_m_K": 0.83, "conductivity_by_axis_within_one_100_nm_grain_W_per_m_K": {"a": 0.67, "b": 1.0, "c": 0.66}, "frequency_below_which_heat_is_carried_in_100_nm_grains_cm-1": {"50%": 37, "90%": 251}, "percent_of_heat_by_the_lowest_three_branches_in_100_nm_grains": 61, "lattice_thermal_diffusivity_mm2_per_s": 0.65, "isochoric_heat_capacity_MJ_per_m3_K": 1.48, "heat_carriers": {"median_free_path_nm": 8.3, "median_speed_km_per_s": 1.4, "median_lifetime_ps": 5.6, "percent_of_heat_capacity_that_carries_half_the_heat": 2.0}, "frequency_below_which_heat_is_carried_cm-1": {"50%": 32, "90%": 241}, "percent_of_heat_by_frequency_cm-1": {"0 to 50": 68, "50 to 100": 17, "100 to 150": 3, "150 to 200": 1, "200 to 250": 2, "250 to 300": 2, "300 to 350": 2, "over 350": 5}, "percent_of_heat_by_branch": {"1": 20, "2": 25, "3": 22, "4": 2, "5": 2, "6": 2, "7 to 27": 27}, "modes_that_carry_the_most_heat": [{"branch": 3, "at": "q = (0, 1/9, 0)", "equivalent_wavevectors": 2, "frequency_cm-1": 18, "speed_km_per_s": 3.3, "lifetime_ps": 25, "percent_of_heat": 2.1}, {"branch": 3, "at": "q = (0, 0, 1/9)", "equivalent_wavevectors": 2, "frequency_cm-1": 17, "speed_km_per_s": 3.0, "lifetime_ps": 28, "percent_of_heat": 1.9}, {"branch": 3, "at": "q = (1/7, 0, 0)", "equivalent_wavevectors": 2, "frequency_cm-1": 14, "speed_km_per_s": 3.0, "lifetime_ps": 30, "percent_of_heat": 1.7}, {"branch": 3, "at": "q = (0, 1/9, 1/9)", "equivalent_wavevectors": 4, "frequency_cm-1": 23, "speed_km_per_s": 2.9, "lifetime_ps": 15, "percent_of_heat": 1.5}, {"branch": 2, "at": "q = (1/7, 1/9, 0)", "equivalent_wavevectors": 4, "frequency_cm-1": 13, "speed_km_per_s": 1.9, "lifetime_ps": 31, "percent_of_heat": 1.4}, {"branch": 3, "at": "q = (1/7, 1/9, 0)", "equivalent_wavevectors": 4, "frequency_cm-1": 22, "speed_km_per_s": 3.0, "lifetime_ps": 13, "percent_of_heat": 1.4}, {"branch": 2, "at": "q = (0, 1/9, 1/9)", "equivalent_wavevectors": 4, "frequency_cm-1": 15, "speed_km_per_s": 1.9, "lifetime_ps": 27, "percent_of_heat": 1.3}, {"branch": 3, "at": "q = (1/7, 1/9, −1/9)", "equivalent_wavevectors": 4, "frequency_cm-1": 22, "speed_km_per_s": 2.9, "lifetime_ps": 12, "percent_of_heat": 1.2}], "heat_capacity_weighted_anharmonic_linewidth_percent_of_frequency": 5.1, "cubic_forces_at_classical_thermal_displacements_percent_of_harmonic": 24, "four_phonon_percent_of_heat_carrying_phonons_scattering": 14, "tunnelling_percent_of_conductivity": 15}, "structure": {"cell": {"a": 10.432, "b": 6.727, "c": 6.739, "beta": 109.06}, "sites": [["Cs", "4i", 0.1907, 0, 0.5872], ["Cs", "4i", 0.3843, 0, 0.1559], ["Ir", "2a", 0, 0, 0], ["O", "8j", 0.108, 0.2014, 0.1797]], "relaxed_in": "r²SCAN", "starting_structure": "a calculated one from the Materials Project"}, "ground_state": {"method": "r²SCAN", "program": "our DFT code", "energy_above_hull_meV_per_atom": 0, "magnetic_order": "antiferromagnetic"}, "notes_on_the_results": {"notes": ["The direction of the lowest principal value lies 34° from a.", "The conductivity would be 22% higher without four-phonon scattering, and unchanged in the relaxation-time approximation.", "Our own correction for the longest sound waves, which phono3py's mesh samples poorly, gives 9% of the conductivity.", "The grains' walls are taken to scatter every phonon. The conductivity in grains includes 0.15 W/(m K) of tunnelling, which was calculated again with the walls' scattering added to the modes' widths. The values by axis within one grain include tunnelling.", "Tunnelling isn't calculated again for the mean values without four-phonon scattering and with one isotope of each element, but is held at 0.14 W/(m K).", "By the fitted force constants, the lowest optical mode at Γ is 56 cm⁻¹, with 100% of its kinetic energy on Cs (70% on Cs2 and 29% on Cs1); and the lowest mode of the waves that double the cell, at q = (0, 0, 1/2), is 27 cm⁻¹, moving the atoms mostly along a, with 54% of its kinetic energy on Cs (52% on Cs2), 35% on Ir and 12% on O. Under 40 cm⁻¹ the fit can be off by tens of cm⁻¹, and can hide a weak instability. A mode can be low because its atoms are heavy, so these shares needn't show which atom is held most loosely.", "At 300 K its phonons are strongly damped. Heat then also shifts their frequencies, which is left out, and can change the value by a third or more.", "A separate calculation of its harmonic spectrum, by frozen waves, found no imaginary mode at its own wavevectors.", "The remaining notes are on the crystal's structure and ground state.", "An estimate puts this formula's other structure higher. It rests on a stored DFT result in VASP's r²SCAN, shifted by a fit to the scale of our DFT code's r²SCAN. Only the shift depends on a structure that a learned potential relaxed.", "Without a U, the gap in r²SCAN of a compound with moments on an open d shell can be several times too narrow."]}, "run_times": {"this_property": ["Drawing of randomly displaced supercells: 2 s on 4 vCPUs (AMD EPYC).", "Our DFT code, r²SCAN single point, 82 runs (spin-polarised): from 16 s (72 atoms, 4 k-points) to 1.9 min (90 atoms, 12 k-points) on 16 vCPUs (AMD EPYC), summing to 61 min.", "Our DFT code, PBEsol+U single point, 5 runs (18 atoms, spin-polarised): from 6 s (12 k-points, light settings) to 52 s (90 k-points) on 4 vCPUs (Intel Xeon), summing to 2.0 min.", "Our DFT code, PBEsol+U single point (18 atoms, 96 k-points, spin-polarised): 18 s on 16 vCPUs (AMD EPYC).", "Our DFT code, PBEsol+U search for the lowest filling of the orbitals, 2 runs (18 atoms, spin-polarised, light settings): 11 s (9 k-points) and 27 s (12 k-points) on 4 vCPUs.", "Our DFT code, PBEsol+U relaxation (18 atoms, 36 k-points, spin-polarised, 6 steps): 15 s on 16 vCPUs (AMD EPYC).", "Our DFT code, PBEsol+U single point with band energies (18 atoms, 90 k-points, bands at 122 k-points, spin-polarised): 91 s on 4 vCPUs (AMD EPYC 9R45).", "Our DFT code, PBEsol+U single point with band energies, 2 runs (18 atoms, 90 k-points, spin-polarised): 12 s (bands at 10 k-points) and 21 s (bands at 58 k-points) on 16 vCPUs (AMD EPYC).", "Our DFT code, PBEsol+U DFPT permittivity and Born charges with their ground state (18 atoms, 60 k-points, 144-point k-mesh for the field's response in a reduced basis, spin-polarised): 5.9 min on 16 vCPUs (AMD EPYC).", "phono3py and FourPhonon, phonon Boltzmann transport with three-phonon scattering and randomly sampled four-phonon processes, after a fit of force constants to given forces (9 atoms, 1,134 three-phonon q-points): 6.9 min on 16 vCPUs (AMD EPYC).", "Together these used 20 vCPU-hours."]}}